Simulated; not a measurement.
{"formula": "Y3GaS6", "space_group": "Cmc2_1", "property": "point defect", "of": {"defect": "Mg on Ga's site"}, "method": {"name": "r²SCAN supercell at one k-point, searched from several starting structures in PBEsol, corrected for its size, and set against HSE06's band edges", "program": "VASP 6.6.1, with our DFT code for the band edges and the permittivity, and pydefect 0.10.1 for the correction", "known_error": "Twenty-four acceptors' levels were 0.26 eV from measured ones on average, and mostly too deep, and localised holes were up to 0.8 eV too deep; formation energies were 0.5 eV off for Schottky and Frenkel pairs, nearly all in halides, and a like calculation of neutral oxygen vacancies was 0.8 eV off."}, "notes": ["Charges from +1 to −1 were calculated, in a supercell of 60 atoms whose images lie 10.7 Å apart. There, at one mean-value k-point, away from Γ, VASP relaxed ten defect structures with PBEsol, and then, with r²SCAN, the best at each charge that the defect held. A relaxation stops, often at its first step in the second functional, once it is predicted to gain under 4 meV more in the first or 8 meV in the second, and that gain is counted. One that runs out of steps may have up to 50 meV left. The size correction (after Kumagai and Oba) uses a static permittivity of 12.3 to 13.3 by axis.", "This Mg has no valence electron left to give once the defect's charge is −1, so at +1 the further holes are on the host's atoms. Only the nearest neighbours are listed, so longer bonds may be left out. HSE06 often makes so wide a gap too narrow, by a few tenths of an eV or, in the widest, by over 2 eV, so levels may lie further from one edge or both than is given, and one just inside the true gap may be missed. The edges' error also passes into the formation energies of charged states, and of those with a shallow or localised carrier.", "The remaining notes are on the crystal's structure and ground state.", "The gap in r²SCAN is typically 20 to 30% too narrow, by our tests."], "caution": "Some of these results are doubtful; see the notes after them.", "values": {"host_band_gap_eV": 3.1, "stable_charges": [1, 0, -1], "transition_levels": [{"charges": "+1/0", "above_valence_band_eV": null, "below_conduction_band_eV": null}, {"charges": "0/-1", "above_valence_band_eV": null, "below_conduction_band_eV": null}], "formation_energy_with_fermi_level_at_valence_band_top_eV": {"+1": 1.3, "0": null, "-1": 1.87}, "formation_energy_with_fermi_level_in_mid_gap_eV": 0.32, "growth_for_these_energies": {"favours_the_defect": "most", "chemical_potentials_from_elements_at_0_K_eV": {"Mg": -3.37, "Ga": -2.11}, "in_equilibrium_with": ["elemental S", "solid Y₂S₃ (structure by analogy)", "solid MgGa₂S₄ from the Materials Project"]}, "unpaired_electrons": {"+1": 0, "0": 1, "-1": 0}}, "structure": {"cell": {"a": 10.694, "b": 13.287, "c": 6.451}, "sites": [["Y", "4a", 0, 0.0984, 0], ["Y", "8b", 0.185, 0.4002, 0.0875], ["Ga", "4a", 0, 0.2996, 0.6251], ["S", "4a", 0, 0.2832, 0.2758], ["S", "4a", 0, 0.459, 0.7691], ["S", "8b", 0.1626, 0.03, 0.2928], ["S", "8b", 0.1647, 0.2331, 0.8025]], "relaxed_in": "r²SCAN", "starting_structure": "a calculated one from the Materials Project"}, "ground_state": {"method": "r²SCAN", "program": "our DFT code", "energy_above_hull_meV_per_atom": 0, "magnetic_order": "none"}, "notes_on_the_results": {"notes": ["Aligned by the mean electrostatic potential, HSE06's valence-band top lies 0.39 eV below r²SCAN's, and its conduction-band bottom 0.19 eV above r²SCAN's, whose gap is 2.52 eV with the supercell's settings. Unless it is said below, a deep level stays put while those edges move, so its depth changes by that edge's shift.", "The charges' crossing (+1/−1) lies 0.28 eV above the valence-band top.", "At a charge of −1, it has 4 S at 2.39 to 2.44 Å, where Ga had 4 S at 2.26 to 2.31 Å. At a charge of +1, it has 4 S at 2.35 to 2.43 Å, where Ga had 4 S at 2.26 to 2.31 Å, and lies 0.3 Å off the site, and one S atom has moved 1.0 Å off its site, and two S have formed a bond of 2.13 Å. At a charge of 0 the defect has the localised hole. It is shared by two S, which close from 3.47 to 3.12 Å and hold 36% and 28% of its orbital.", "The following capture's numbers are only for information, and aren't settled, since the energy of one of its two charges isn't. At a charge of 0 the defect can capture an electron from the conduction-band bottom, which frees 2.67 eV. The atoms then move, by 3.4 amu^½ Å in mass-weighted distance, and give 0.70 eV to phonons, so the emission peaks at 1.97 eV. Of that relaxation, 0.16 eV is the correction for the cell's size, mostly for the ions' polarisation beyond it. The motion and its forces are only those within the cell. By the forces that set off that motion, the phonons' mean energy is 27 meV, and so the Huang–Rhys factor is 26. That makes the band 0.32 eV wide at half its height in the cold, and 0.47 eV at 300 K. The two states' parabolas cross 1.4 eV up, which is the classical barrier to capture without light. Any error in HSE06's gap passes into these energies.", "A hole traps itself beside it by 0.42 eV, and in the perfect crystal by perhaps 0.28 eV, so the defect hardly binds it, and the energy and levels at a charge of 0 aren't counted.", "These numbers aren't settled, and are only for information. With the Fermi level at the valence-band top, the formation energy came out at 1.44 eV at a charge of 0. A localised carrier's energy is from an orbital of the distorted cell without it, and moves with its band edge from r²SCAN to HSE06. Counted from the valence-band top, the runs put the level (+1/0) at 0.14 eV and the level (0/−1) at 0.42 eV.", "With the Fermi level less than 1.23 eV below the conduction-band bottom its energy is below zero, so it would form until it had pushed the Fermi level back."]}, "run_times": {"this_property": ["Our DFT code, r²SCAN single point (20 atoms, 24 k-points): 18 s on 4 vCPUs (AMD EPYC).", "Our DFT code, HSE06 single point with band energies (20 atoms, 36 k-points, bands at 3 k-points): 2.4 min on 32 vCPUs (AMD EPYC).", "Our DFT code, r²SCAN single point with band energies (20 atoms, 54 k-points, bands at 4 k-points): 39 s on 4 vCPUs (AMD EPYC).", "Our DFT code, r²SCAN DFPT Γ-point phonons, permittivity and Born charges with their ground state (20 atoms, 48 k-points, further k-points of its own for the field's response): 91 s on 16 vCPUs (AMD EPYC).", "pydefect, finite-size charge corrections, 14 runs: 2 to 3 s each on 4 vCPUs (AMD EPYC), summing to 34 s.", "Its runs, timed or not, include those on the perfect crystal, and any on an element, but not those behind its hull of competing phases."]}}